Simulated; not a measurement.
{"formula": "TlIBr3", "space_group": "P-1", "property": "electric field gradients and quadrupole couplings", "method": {"name": "r²SCAN+rVV10", "program": "dft", "known_error": "In our tests on 74 crystals, 83 quadrupole couplings of various elements lay typically 10% from the measured ones, and within 25% four times in five, though small ones can be far off."}, "notes": ["The gradients are for atoms at rest. Vzz is the tensor's principal value of largest size. A coupling is the size of eQVzz/h, for the isotope's tabulated quadrupole moment Q (Stone, IAEA, INDC(NDS)-0833, 2021). A site's number counts its element's sites in the structure's order.", "Spin–orbit coupling is left out, which can move the gradients at and beside Tl and I. In our tests it moved some heavy elements' by next to nothing, and Bi's in Bi₂Se₃ by over half.", "We haven't compared a gradient at Tl with measurement, so the known error doesn't cover it."], "caution": "Some of these results are doubtful; see the notes after them.", "values": {"sites": {"Tl": {"Vzz_1e21_V_per_m2": 5.58, "asymmetry": 0.87}, "I": {"Vzz_1e21_V_per_m2": -129, "asymmetry": 0.59, "isotope": "127I", "quadrupole_coupling_size_MHz": 2153, "highest_NQR_line_MHz": 610}, "Br1": {"Vzz_1e21_V_per_m2": 46.7, "asymmetry": 0.23, "Vzz_axis": "towards a neighbouring I", "isotope": "79Br", "quadrupole_coupling_size_MHz": 348, "highest_NQR_line_MHz": 176}, "Br2": {"Vzz_1e21_V_per_m2": 31.8, "asymmetry": 0.3, "Vzz_axis": "towards a neighbouring I", "isotope": "79Br", "quadrupole_coupling_size_MHz": 237, "highest_NQR_line_MHz": 120}, "Br3": {"Vzz_1e21_V_per_m2": 51.6, "asymmetry": 0.06, "Vzz_axis": "towards a neighbouring I", "isotope": "79Br", "quadrupole_coupling_size_MHz": 385, "highest_NQR_line_MHz": 193}}}, "structure": {"cell": {"a": 5.461, "b": 8.1, "c": 8.997, "alpha": 120.5, "beta": 100.23, "gamma": 87.44}, "sites": [["Tl", "2i", 0.2436, 0.1534, 0.3468], ["I", "2i", 0.2612, 0.397, 0.8536], ["Br", "2i", 0.2091, 0.1446, 0.9586], ["Br", "2i", 0.2057, 0.7884, 0.4161], ["Br", "2i", 0.2725, 0.6037, 0.7003]], "relaxed_in": "r²SCAN+rVV10", "starting_structure": "a calculated one from the Alexandria database"}, "ground_state": {"method": "r²SCAN+rVV10", "program": "dft", "energy_above_hull_meV_per_atom": 81, "magnetic_order": "none"}, "notes_on_the_results": {"notes": ["By Löwdin's projections, Br1's p orbital along the axis of Vzz holds 1.48 electrons, and the two across it 1.90 each on average; Br2's p orbital along the axis of Vzz holds 1.60 electrons, and the two across it 1.88 each on average; Br3's p orbital along the axis of Vzz holds 1.44 electrons, and the two across it 1.89 each on average. These counts move charge from anions to cations, so they compare only between sites with like neighbours, and to about 0.03 electron. In our tests such counts followed large changes of a gradient, but not always those of about 10%.", "Where the asymmetry is near 1, Vzz's sign and axis say little.", "The remaining notes are on the crystal's structure and ground state.", "The crystal's relaxation moved far from the starting structure.", "At its size, the gap in r²SCAN+rVV10 is typically 20 to 40% too narrow, by our tests, and can be under half the real one."]}, "run_times": {"this_property": ["r²SCAN+rVV10 single point with electric field gradients (10 atoms, 140 k-points): 18 s on 16 vCPUs (Intel Xeon).", "r²SCAN+rVV10 single point (10 atoms, 140 k-points): 25 s on 16 vCPUs (Intel Xeon).", "Together these used 11 vCPU-minutes."]}}